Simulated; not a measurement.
{"formula": "ScInSe2", "space_group": "R3m", "property": "point defect", "of": {"defect": "Se on In's site"}, "method": {"name": "r²SCAN+rVV10 supercell at one k-point, searched from several starting structures in PBEsol, corrected for its size, and set against HSE06's band edges", "program": "VASP 6.6.1, with our DFT code for the band edges and the permittivity, and pydefect 0.10.1 for the correction", "known_error": "This sort of defect wasn't checked systematically, but donors' levels deeper than 0.1 eV were 0.4 eV from measured ones on average, and anion vacancies' 0.6 eV; formation energies were 0.5 eV off for Schottky and Frenkel pairs, nearly all in halides, and a like calculation of neutral oxygen vacancies was 0.8 eV off; those tests had no host whose gap r²SCAN closes."}, "caution": "Some of these results are doubtful; see the notes after them.", "structure": {"cell": {"a": 3.869, "c": 23.192}, "sites": [["Sc", "3a", 0, 0, 0], ["In", "3a", 0, 0, 0.168], ["Se", "3a", 0, 0, 0.3999], ["Se", "3a", 0, 0, 0.6007]], "relaxed_in": "r²SCAN+rVV10", "starting_structure": "a calculated one from the Alexandria database"}, "values": {"host_band_gap_eV": 0.4, "stable_charges": [0, -1], "transition_levels": [{"charges": "0/-1", "above_valence_band_eV": 0.0, "below_conduction_band_eV": 0.39, "kind": "shallow acceptor"}], "formation_energy_with_fermi_level_at_valence_band_top_eV": {"0": 1.65, "-1": 1.65}, "formation_energy_with_fermi_level_in_mid_gap_eV": 1.45, "growth_for_these_energies": {"favours_the_defect": "most", "chemical_potentials_from_elements_at_0_K_eV": {"Se": -1.31, "In": 0.0}, "in_equilibrium_with": ["the phases into which the crystal would decompose, in its place", "elemental In", "solid InSe from the Materials Project"]}}, "ground_state": {"method": "r²SCAN+rVV10", "program": "our DFT code", "energy_above_hull_meV_per_atom": 46, "magnetic_order": "none"}, "notes_on_the_results": {"notes": ["Charges from +3 to −1 were calculated, in a supercell of 48 atoms whose images lie 11.2 Å apart. There, at one mean-value k-point, away from Γ, VASP relaxed 18 defect structures with PBEsol, and then, with r²SCAN+rVV10, the best at each charge that the defect held. A relaxation stops, often at its first step in the second functional, once it is predicted to gain under 4 meV more in the first or 8 meV in the second, and that gain is counted. One that runs out of steps may have up to 50 meV left. The size correction (after Kumagai and Oba) uses a static permittivity of 31 to 83 by axis. That permittivity may not be converged.", "Aligned by the mean electrostatic potential, HSE06's valence-band top lies 0.08 eV below r²SCAN+rVV10's, and its conduction-band bottom 0.24 eV above r²SCAN+rVV10's, whose gap is 0.08 eV with the supercell's settings. Unless it is said below, a deep level stays put while those edges move, so its depth changes by that edge's shift.", "The level (0/−1) is shallow: no deeper state of its hole was found by a search that began in PBEsol, and a hydrogen-like model with a calculated band mass of 0.23 free-electron masses binds it by under 0.01 eV.", "At a charge of −1, it has 2 Se at 2.54 to 2.59 Å and 2 In at 2.89 Å, where In had 6 Se at 3.21 to 3.24 Å, 6 In at 3.87 Å and 1 Sc at 3.90 Å (of which 1 Sc is now 4.50 Å away, 4 In are now 4.18 to 5.87 Å away and 4 Se are now 4.40 to 4.55 Å away), and lies 2.3 Å off the site, and 2 In atoms have moved 0.6 to 0.8 Å away from the defect's site.", "These energies put the crystal 46 meV per atom above its competing phases of other formulas, so it is taken as level with them, which narrows the chemical potentials' range or fixes them.", "With the Fermi level at the valence-band top, the formation energy is 3.11 eV at a charge of +1. By these runs that charge is never stable, and in a larger cell the defect may not keep it.", "At a charge of −1 it has moved so far that it is really an interstitial beside a vacancy. With so narrow a gap in r²SCAN the bands are far from parabolic, so the band mass is rough, and so is a shallow level's depth. Only the nearest neighbours are listed, so longer bonds may be left out.", "The remaining notes are on the crystal's structure and ground state.", "Another structure of this formula, one built by analogy with a form of TlScSe₂, in space group R-3m, lies 10 meV per atom below the crystal.", "In r²SCAN+rVV10, a gap as narrow as this crystal's is often half the real one, or less."]}, "run_times": {"this_property": ["Our DFT code, r²SCAN single point, 3 runs (4 atoms): from 7 s (100 k-points) to 36 s (2,646 k-points) on 4 vCPUs (AMD EPYC), summing to 52 s.", "Our DFT code, r²SCAN single point with band energies, 3 runs (4 atoms, 256 k-points): from 11 s (bands at 19 k-points) to 20 s (bands at 151 k-points) on 4 vCPUs (AMD EPYC), summing to 43 s.", "Our DFT code, HSE06 single point with band energies (4 atoms, 196 k-points, bands at 2 k-points): 53 s on 16 vCPUs (AMD EPYC).", "Our DFT code, r²SCAN single point with band energies (4 atoms, 256 k-points, bands at 4 k-points): 7 s on 4 vCPUs (AMD EPYC).", "Our DFT code, r²SCAN DFPT Γ-point phonons, permittivity and Born charges with their ground state (4 atoms, 256 k-points, 500-point k-mesh for the density and further k-points of its own for the field's response): 35 s on 16 vCPUs (AMD EPYC).", "Our DFT code, r²SCAN DFPT Γ-point phonons with their ground state (4 atoms, 1,323 k-points): 27 s on 16 vCPUs (AMD EPYC).", "pydefect, finite-size charge corrections, 17 runs: 2 to 3 s each on 4 vCPUs, summing to 43 s.", "Its runs, timed or not, include those on the perfect crystal, and any on an element, but not those behind its hull of competing phases."]}}